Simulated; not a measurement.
{"formula": "KYbW2O8", "space_group": "C2/c", "property": "relaxed structure and ground state", "method": {"name": "MS2", "program": "VASP 6.6.1", "in_general": "The crystal is relaxed with density functional theory in VASP, a plane-wave PAW code, using MS2, a meta-GGA functional, with spin. DFT starts from a learned potential's guess (PET-MAD or PET-OMat) where that lies near the starting structure, and from the starting structure too where the guess goes far. A few collinear magnetic orders are tried wherever a moment survives, and the relaxation keeps the starting symmetry unless such an order lowers it. All this is at 0 K, for perfectly ordered crystals, without zero-point energy, spin–orbit coupling, a Hubbard U or long-range dispersion forces. VASP gives the energies, forces and stresses, and our own optimiser moves the atoms and the cell, with the stress corrected for the finite cutoff. In our tests, runs on one structure settled in states up to 0.17 eV per atom apart, and volumes were up to 8% too small."}, "notes": ["Yb's 4f electrons are in the valence. Functionals often place such levels poorly, and we haven't tested MS2 on them."], "caution": "Some of these results are doubtful; see the notes after them.", "values": {"volume_Å3_per_atom": 12.9, "density_g_per_cm3": 7.59, "formation_energy_eV_per_atom": -2.49, "band_gap_eV": 0.75, "least_direct_gap_eV": 0.75, "magnetic_order": "ferromagnetic", "net_spin_moment_μB_per_formula_unit": 1.0, "largest_atomic_spin_moment_μB": 0.95}, "structure": {"cell": {"a": 10.633, "b": 10.286, "c": 7.478, "beta": 130.8}, "sites": [["K", "4e", 0, 0.2017, 0.25], ["Yb", "4e", 0, 0.773, 0.25], ["W", "8f", 0.1972, 0.4994, 0.734], ["O", "8f", 0.0214, 0.3905, 0.9673], ["O", "8f", 0.1262, 0.0844, 0.6888], ["O", "8f", 0.1913, 0.4255, 0.4449], ["O", "8f", 0.2205, 0.1582, 0.1229]], "relaxed_in": "MS2", "starting_structure": "a calculated one from the Materials Project", "before_relaxation": {"space_group": "C2/c", "cell": {"a": 11.215, "b": 10.847, "c": 7.488, "beta": 131.01}, "sites": [["K", "4e", 0, 0.2136, 0.25], ["Yb", "4e", 0, 0.7749, 0.25], ["W", "8f", 0.1947, 0.4967, 0.7015], ["O", "8f", 0.01, 0.3902, 0.961], ["O", "8f", 0.1493, 0.1068, 0.7021], ["O", "8f", 0.1848, 0.4412, 0.4371], ["O", "8f", 0.1944, 0.1422, 0.1247]]}}, "notes_on_the_results": {"notes": ["Relaxed KYbW₂O₈: space group C2/c, 24 atoms in the primitive cell, 12.90 Å³ per atom, 7.59 g/cm³", "Neighbours: K has 12 O at 2.77 to 3.39 Å [2 more O at 3.83 Å]. Yb has 8 O (6 at 2.23 to 2.29 and 2 at 2.73 Å). W has 6 O at 1.79 to 2.25 Å [WO₆ octahedron, uneven bonds, angles 73 to 104°]. O1 has 2 W at 1.97 and 2.09 Å, 1 Yb at 2.25 Å and 1 K at 2.99 Å. O2 has 1 W at 1.79 Å, 1 Yb at 2.23 Å and 2 K at 2.88 and 3.39 Å. O3 has 2 W at 1.79 and 2.25 Å (135° apart) and 2 K at 2.77 and 2.81 Å. O4 has 1 W at 1.82 Å, 2 Yb at 2.29 and 2.73 Å and 1 K at 3.08 Å. The shortest W–W distance is 3.26 Å, Yb–W 3.55 Å, K–W 3.65 Å and K–Yb 3.75 Å.", "DFT ends in this structure both from the starting structure and from a learned potential's guess.", "Formation energy: −2.490 eV per atom, from bcc K (space group Im-3m), fcc Yb (space group Fm-3m), bcc W (space group Im-3m) and O₂ molecules.", "Magnetism: undecided, since the lowest states are too close to rank with confidence. One has opposed spins and no net moment, and the results here are for another, which is ferromagnetic, with a net moment of 1.00 μB per formula unit (μ₀M = 0.075 T). The moments within atomic spheres, whose radii are about 0.4 of each atom's shortest bond and so grow with it, are Yb 0.95 μB.", "This is the lowest state found from six collinear starts (one more did not converge). On the structure relaxed from parallel spins, rougher runs with fewer k-points give the states these energies in meV per Yb, by the share of Yb–Yb pairs that are opposed: parallel, 0; half at 4.06 Å and half at 5.98 Å, +5.7; all at 4.06 Å and all at 5.98 Å, +7.9; none at 4.06 Å and all at 5.98 Å, +14.1. With each relaxed and with the full k-points, the best other state lies 0.1 meV per Yb higher. The gap depends on the order: in MS2 and on the same k-points, the other state, with opposed spins and no net moment, has a gap that is 0.07 eV wider. The list leaves out further states, from +14.2 up.", "Band gap (MS2): 0.75 eV, direct, at a point near k = (0.21, 0, −0.18). Both edges belong to the minority spin. The conduction bands are as low at a point near k = (0.96, 0, −0.26), to within 0.01 eV. Here k is in the reciprocal axes of the conventional cell."]}, "run_times": {"this_calculation": ["The learned potential PET-MAD, first guess at the structure, which DFT may not use (24 atoms): 14 s on 4 vCPUs (AMD EPYC).", "VASP, MS2 single point, 5 runs (24 atoms, light settings): from 14 min (3×3×3 k-mesh) to 5.4 h (16 k-points, spin-polarised) on 4 vCPUs, summing to 12 h.", "VASP, MS2 single point, 7 runs (spin-polarised): from 1.8 h (24 atoms, 4×4×4 k-mesh) to 5.9 h (48 atoms, 16 k-points, light settings) on 16 vCPUs, summing to 21 h.", "The learned potential PET-OMat, finite-difference Hessian to precondition DFT's relaxation, 4 runs (24 atoms): 9 to 17 s each on 4 vCPUs, summing to 47 s.", "VASP, MS2 relaxation, 4 runs (24 atoms, spin-polarised): from 90 min (16 k-points, 10 steps) to 4.9 h (16 k-points, 17 steps) on 16 vCPUs, summing to 14 h.", "VASP, MS2 single point, unfinished (48 atoms, 24 k-points, spin-polarised, light settings): 6.0 h on 16 vCPUs (AMD EPYC).", "VASP, MS2 single point with band energies (24 atoms, 4×4×4 k-mesh, bands at 213 k-points, spin-polarised): 4.2 h on 16 vCPUs (Intel Xeon).", "Together these used 767 vCPU-hours."]}}